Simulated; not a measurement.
{"formula": "Sn4TeSe2S", "space_group": "P2/m", "property": "Seebeck coefficient against doping and temperature", "of": {"carriers": "electrons"}, "method": {"name": "Boltzmann equation at a constant relaxation time, on r²SCAN's bands with spin–orbit coupling and without rVV10", "program": "The DFT code and BoltzTraP2 26.3.1", "known_error": "In our tests on six undoped semimetals at 300 K, it had the wrong sign in four, and missed the measured coefficients by 9 to 177 μV/K. In later tests with the DFT code on ScAs and WSi₂, whose bands overlap by over 1 eV, it had the right signs, and missed their small coefficients by up to 7 μV/K. Our only test on a doped crystal whose bands overlap by over 0.1 eV in r²SCAN was Cu₃SbSe₄, which is really a semiconductor, and there it missed measured coefficients by up to 340 μV/K."}, "notes": ["BoltzTraP2 interpolated the bands from 787 k-points that symmetry leaves distinct, and misses further points near the edges by about 3 meV.", "Each mass is that of one parabolic band with as many electrons and the same conductivity or Seebeck coefficient. Those are of the electrons alone, and count the undoped crystal's own among them.", "The values without an axis are for grains of all orientations side by side. In so low a symmetry the axes are the conductivity's principal ones, which are found anew at each doping and temperature.", "While one sign of carrier conducts, the coefficient depends on how the relaxation time changes with energy, and not on its length. The second set of values has scattering in proportion to the density of states, which in doped crystals missed measurements by more, nearly always falling short, and sometimes had the wrong sign. Among undoped semimetals it had the measured sign in CoSi, NbP, NbAs, TaAs and ScAs, but on r²SCAN's bands not in Fe₂VAl.", "Doping only moves the Fermi level in the static crystal's bands, which is crude at 10²¹ per cm³. Phonon drag and polarons are left out, and whether the crystal can be so doped or so heated isn't calculated."], "caution": "Some of these results are doubtful; see the notes after them.", "values": {"net_doping_per_cm3": [1e+18, 1e+19, 1e+20, 1e+21], "seebeck_coefficient_microvolt_per_K": {"300 K": [-50, -55, -44, -29], "600 K": [-33, -41, -68, -59], "900 K": [7, -1, -57, -86]}, "seebeck_coefficient_with_scattering_by_density_of_states_microvolt_per_K": {"300 K": [29, 26, 0, 6], "600 K": [14, 15, 8, 5], "900 K": [6, 6, 5, 0]}, "seebeck_coefficient_by_axis_microvolt_per_K": {"best conducting": {"300 K": [-50, -54, -42, -26], "600 K": [-25, -34, -76, -52], "900 K": [16, 8, -50, -78]}, "second": {"300 K": [-52, -57, -41, -32], "600 K": [-26, -35, -65, -63], "900 K": [17, 9, -65, -91]}, "third": {"300 K": [-49, -54, -47, -30], "600 K": [-48, -55, -63, -61], "900 K": [-14, -22, -55, -89]}}, "conductivity_over_relaxation_time_1e18_per_ohm_m_s": {"300 K": [12, 13, 22, 80], "600 K": [15, 15, 21, 80], "900 K": [20, 20, 23, 79]}, "conductivity_over_relaxation_time_by_axis_1e18_per_ohm_m_s": {"best conducting": {"300 K": [12, 13, 23, 81], "600 K": [15, 15, 22, 81], "900 K": [21, 21, 24, 80]}, "second": {"300 K": [12, 13, 22, 80], "600 K": [15, 15, 21, 80], "900 K": [21, 21, 23, 80]}, "third": {"300 K": [12, 13, 22, 79], "600 K": [14, 15, 21, 79], "900 K": [19, 19, 23, 79]}}, "undoped_seebeck_coefficient_microvolt_per_K": {"300 K": -49, "600 K": -32, "900 K": 8}, "undoped_seebeck_coefficient_with_scattering_by_density_of_states_microvolt_per_K": {"300 K": 29, "600 K": 14, "900 K": 6}, "undoped_seebeck_coefficient_by_axis_microvolt_per_K": {"best conducting": {"300 K": -49, "600 K": -24, "900 K": 17}, "second": {"300 K": -51, "600 K": -25, "900 K": 18}, "third": {"300 K": -48, "600 K": -47, "900 K": -13}}, "undoped_conductivity_over_relaxation_time_1e18_per_ohm_m_s": {"300 K": 12, "600 K": 15, "900 K": 20}, "undoped_conductivity_over_relaxation_time_by_axis_1e18_per_ohm_m_s": {"best conducting": {"300 K": 12, "600 K": 15, "900 K": 21}, "second": {"300 K": 12, "600 K": 15, "900 K": 21}, "third": {"300 K": 12, "600 K": 14, "900 K": 19}}, "undoped_carriers_of_each_sign_per_cm3": {"300 K": 2.4e+19, "600 K": 3.9e+19, "900 K": 6.8e+19}, "fermi_level_above_the_conduction_band_bottom_eV": {"300 K": [0.03, 0.04, 0.11, 0.45], "600 K": [0.01, 0.02, 0.1, 0.43], "900 K": [0.01, 0.01, 0.08, 0.41]}, "conductivity_mass_in_electron_masses": {"300 K": [0.13, 0.13, 0.16, 0.35], "600 K": [0.17, 0.17, 0.19, 0.35], "900 K": [0.21, 0.21, 0.23, 0.36]}, "seebeck_mass_in_electron_masses": {"300 K": [0.58, 0.57, 0.51, 0.98], "600 K": [0.55, 0.54, 0.53, 1.0], "900 K": [0.57, 0.57, 0.58, 1.0]}, "highest_power_factor_over_relaxation_time_1e10_W_per_m_K2_s": {"300 K": 6.9, "600 K": 27, "900 K": 59}, "doping_at_that_power_factor_per_cm3": {"300 K": 1e+21, "600 K": 1e+21, "900 K": 1e+21}, "seebeck_coefficient_at_that_power_factor_microvolt_per_K": {"300 K": -29, "600 K": -59, "900 K": -86}, "overlap_of_these_bands_eV": 0.24}, "structure": {"cell": {"a": 7.373, "b": 4.268, "c": 7.39, "beta": 109.56}, "sites": [["Sn", "2m", 0.2615, 0, 0.751], ["Sn", "2n", 0.2651, 0.5, 0.2568], ["Te", "1a", 0, 0, 0], ["Se", "1f", 0, 0.5, 0.5], ["Se", "1g", 0.5, 0, 0.5], ["S", "1e", 0.5, 0.5, 0]], "relaxed_in": "r²SCAN+rVV10", "starting_structure": "a calculated one from the Alexandria database"}, "ground_state": {"method": "r²SCAN+rVV10", "program": "dft", "energy_above_hull_meV_per_atom": 74, "magnetic_order": "none"}, "notes_on_the_results": {"notes": ["The undoped crystal's own electrons and holes change the coefficient by 10 μV/K or more up to 10²⁰ per cm³ at 300 K, up to 10²⁰ at 600 K and up to 10²⁰ at 900 K, and the second set's often at heavier doping and lower temperature too. Those values, of which some even have their sign reversed, hang on the overlap, and on giving electrons and holes the same relaxation time. r²SCAN can close a real gap. HSE06 gives these bands no gap.", "The bands have an overlap of 0.24 eV, against an overlap of 0.38 eV without spin–orbit coupling. A narrow gap or an overlap can change much with the method, and these results with it.", "Within 0.3 eV of their bottom, the conduction bands have minima at a point near k = (0.55, 0.5, −0.42) (2 valleys), at a point near k = (0, 0.07, 0) (2 valleys, 0.01 eV higher) and at a point near k = (0.38, 0.5, −0.37) (2 valleys, 0.04 eV higher). Here k is in the reciprocal axes of the conventional cell. Valleys with a barrier of under 15 meV between them count as one.", "If the real crystal has a gap, even HSE06 may leave it too narrow or closed, since the structure was relaxed without one, which can move the bonds that set it.", "The undoped values hang on the overlap, and the coefficient above all on the assumption that electrons and holes have the same relaxation time. At 300 and 600 K the two sets disagree even in its sign, so the bands alone don't settle it.", "The highest power factor is sought among the dopings of 10¹⁷ to 10²¹ per cm³ that give the coefficient the carriers' own sign, and leave the Fermi level within 0.5 eV of the overlap. At 300, 600 and 900 K it is still rising at one of those limits. At 300, 600 and 900 K its coefficient is under 100 μV/K in size, so the carriers' own conduction of heat would leave a poor thermoelectric."]}, "run_times": {"this_property": ["r²SCAN single point (8 atoms, 48 k-points): 10 s on 4 vCPUs (Intel Xeon).", "r²SCAN single point (8 atoms, 384 k-points): 11 s on 16 vCPUs (Intel Xeon).", "r²SCAN single point with band energies (8 atoms, 224 k-points, bands at 299 k-points): 17 s on 16 vCPUs (Intel Xeon).", "r²SCAN single point with band energies, 2 runs (8 atoms, 224 k-points): 31 s (bands at 15 k-points) and 41 s (bands at 40 k-points) on 4 vCPUs (Intel Xeon).", "r²SCAN+SOC single point with band energies, 4 runs (8 atoms, 240 k-points): from 37 s (bands at 52 k-points) to 2.0 min (bands at 263 k-points) on 16 vCPUs (Intel Xeon), summing to 5.7 min.", "BoltzTraP2, band interpolation and Boltzmann transport (8 atoms, 9 bands, 787 irreducible k-points): 24 s on 4 vCPUs (AMD EPYC).", "BoltzTraP2, band interpolation and search for valleys (8 atoms, 9 bands, 787 irreducible k-points): 21 s on 4 vCPUs (AMD EPYC).", "Together these used 1.8 vCPU-hours."]}}